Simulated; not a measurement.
{"formula": "Bi4SeS2", "space_group": "R-3m", "property": "orbital make-up of the electronic states", "method": {"name": "r²SCAN+rVV10, with Löwdin's projections of the states", "program": "our DFT code", "known_error": "In our tests on 61 crystals, our DFT code and VASP agreed within 0.05 eV on a centre and 1 point on a share nine times in ten, but another choice of orbitals often changes a share by 10 to 60% of itself, and typically moves a centre by 0.1 eV, or by 0.3 for an early metal's d and 0.7 for a metal's p."}, "notes": ["Our DFT code projects the states on free atoms' orbitals, made orthogonal by Löwdin's method, and our own script averages over energy, so counts and shares are approximate.", "A shell's centre is the mean energy of the middle 80% of its filled states, over all its element's atoms, and its marks are the means around their 10% and 90% points. Its count includes its share of the bonds, so a formally empty shell has one too.", "Energies are from the Fermi level, and states are counted down to −17 eV. A shell may have gaps between its marks, so its centre is a mean and needn't be a level. Weight in a distant band can pull a mark far out, and the centre too.", "Densities of states are of both spins, and are converged to about 5%, except beside narrow peaks and in dips. Those at the Fermi level are averaged over about 0.1 eV, so beside a steep edge they take in its tail.", "The rest of the states lies in shells that aren't named, such as most elements' outer s, or in no orbital, as between the atoms.", "These states are calculated without spin–orbit coupling, which would split Bi 6p and Se 4p."], "values": {"filled_shells": {"Bi 6s": {"electrons_per_atom": 1.9, "centre_eV": -10.93, "lower_mark_eV": -13.7, "upper_mark_eV": -5.5}, "Bi 6p": {"electrons_per_atom": 2.7, "centre_eV": null, "lower_mark_eV": null, "upper_mark_eV": -0.9}, "Se 4p": {"electrons_per_atom": 4.6, "centre_eV": -3.58, "lower_mark_eV": -6.5, "upper_mark_eV": -2.0}, "S 3p": {"electrons_per_atom": 4.6, "centre_eV": -3.7, "lower_mark_eV": -6.1, "upper_mark_eV": -2.0}}, "states_at_the_fermi_level_per_eV_per_atom": 0.11, "mean_states_per_eV_per_atom_in_ranges_from_the_fermi_level": {"−1.5 to 0 eV": 0.31, "−0.3 to 0 eV": 0.1, "0 to 0.3 eV": 0.19, "0 to 1.5 eV": 0.44}, "shares_at_the_fermi_level_percent": {"Bi 6p": 82, "S 3p": 7, "Se 4p": 2, "Bi 6s": 2, "the rest": 7}, "states_at_the_fermi_level_per_eV_per_atom_of_its_element": {"Bi 6s": 0.004, "Bi 6p": 0.16, "Se 4p": 0.017, "S 3p": 0.027}}, "structure": {"cell": {"a": 4.207, "c": 39.907}, "sites": [["Bi", "6c", 0, 0, 0.1447], ["Bi", "6c", 0, 0, 0.2862], ["Se", "3a", 0, 0, 0], ["S", "6c", 0, 0, 0.4143]], "relaxed_in": "r²SCAN+rVV10", "starting_structure": "a calculated one, made by putting other elements into a structure from the Materials Project or the Crystallography Open Database and relaxing it with the learned potential PET-OMat"}, "ground_state": {"method": "r²SCAN+rVV10", "program": "our DFT code", "energy_above_hull_meV_per_atom": 42, "magnetic_order": "none"}, "notes_on_the_results": {"notes": ["Part of Bi 6p lies far down, among the s bands, which pull its lower mark down to −9.6 eV, and can pull its centre too, which comes out at −3.43 eV, so neither is given as a value.", "Within 1.5 eV of the Fermi level the density of states, per eV and atom and averaged over about 0.1 eV, is highest (0.71) at the upper end of that range. Within 1.5 eV of the Fermi level it is lowest (0.082) at −0.10 eV."]}, "run_times": {"this_property": ["Our DFT code, r²SCAN+rVV10 single point with density of states (7 atoms, 10×10×10 k-mesh, 18×18×18 k-mesh for the density of states): 32 s on 16 vCPUs (AMD EPYC)."]}}